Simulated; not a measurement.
{"formula": "Yb2Cu3(TeO3)4Cl4", "space_group": "P-1", "property": "refractive index and optical absorption", "method": {"name": "r²SCAN+rVV10 by independent particles, moved to HSE06's gap, without excitons, local fields, phonons or spin–orbit coupling", "program": "dft", "known_error": "We have no test on compounds of ytterbium, and in our tests on 54 other crystals with direct gaps over 1.2 eV, it missed the refractive index measured below the gap by 3% on average."}, "notes": ["Spin–orbit coupling, which is left out, splits a partly filled f shell, and may change the gap and this spectrum markedly.", "The onsets share the error of HSE06's gap. In our tests on 44 magnetic insulators of 3d metals, HSE06 missed the measured gap, mostly an edge of absorption, by 0.7 eV on average, and was usually too wide.", "The remaining notes are on the crystal's structure and ground state.", "r²SCAN binds trivalent Yb too weakly, by about 0.6 eV for each Yb atom beyond its usual error, and divalent YbCl₂ by 0.4, in our tests against measurement. It also puts Yb's filled 4f levels too high, which narrows the gap of a compound of divalent Yb or closes it.", "Beside the open 4f shell of trivalent Ce, Eu or Yb, the gap in r²SCAN+rVV10 usually opens at the 4f levels, and was 4 to 8 times too narrow in our tests on five oxides.", "r²SCAN+rVV10 can choose the wrong magnetic order, or give one to a crystal that really has none."], "caution": "Some of these results are doubtful; see the notes after them.", "values": {"refractive_index_at_long_wavelengths": 2.01, "electronic_permittivity": 4.04, "refractive_index_at_589_nm": 2.07, "refractive_index_at_589_nm_by_polarisation": {"at 33° from c": 1.94, "at 23° from b": 2.1, "at 31° from a": 2.17}, "birefringence_at_long_wavelengths": 0.192, "birefringence_at_589_nm": 0.231, "abbe_number": 20, "onset_of_direct_absorption_at_1_per_μm_eV": 3.41, "onset_above_band_gap_eV": 0.02, "onset_of_direct_absorption_at_10_per_μm_eV": 3.46, "direct_absorption_at_589_nm_per_μm": 0, "efficiency_of_an_ideal_solar_cell_0.5_μm_thick_by_direct_absorption_percent": 1.7}, "structure": {"cell": {"a": 5.436, "b": 8.087, "c": 9.126, "alpha": 82.49, "beta": 91.35, "gamma": 77.77}, "sites": [["Yb", "2i", 0.3064, 0.3294, 0.0082], ["Cu", "1a", 0, 0, 0], ["Cu", "2i", 0.3976, 0.0929, 0.7023], ["Te", "2i", 0.1773, 0.6773, 0.2477], ["Te", "2i", 0.1942, 0.7357, 0.7443], ["Cl", "2i", 0.2413, 0.9597, 0.4177], ["Cl", "2i", 0.271, 0.3535, 0.5625], ["O", "2i", 0.03, 0.1816, 0.1129], ["O", "2i", 0.0665, 0.5223, 0.1355], ["O", "2i", 0.1225, 0.1538, 0.8344], ["O", "2i", 0.3664, 0.7927, 0.115], ["O", "2i", 0.4085, 0.551, 0.8637], ["O", "2i", 0.4407, 0.8581, 0.7892]], "relaxed_in": "r²SCAN+rVV10", "starting_structure": "a calculated one from the Materials Project"}, "ground_state": {"method": "r²SCAN+rVV10", "program": "dft", "energy_above_hull_meV_per_atom": 0, "magnetic_order": "antiferromagnetic"}, "notes_on_the_results": {"notes": ["The shift to HSE06's gap, of 3.01 eV, is probably set by d or f levels. It would then be false for the other transitions, and this spectrum far from the real one.", "Every transition is moved up by 3.01 eV, which makes the least direct gap 3.41 eV, as in HSE06. That is also its band gap, to within 0.02 eV.", "The transition across r²SCAN+rVV10's least direct gap is weak: its Kane energy 2|p|²/m is 0.01 eV, as a mean over polarisations. No transition at that point up to 3.0 eV higher has a mean Kane energy of 1 eV. But absorption is strong just above that gap, so the transition across the least direct gap doesn't describe the edge.", "The polarisations' onsets lie close together: their spread, from where one reaches 1 per μm to where all do, is 0.06 eV.", "Up to 10 eV, the mean ε₂, smoothed by 0.1 eV, has peaks of 2.2 at 3.6 eV, 2.4 at 4.6 eV and 4.4 at 8.5 eV.", "The shift exceeds the gap that it corrects, so the strength of the absorption near the edge is uncertain. Where that absorption is strong, the index is uncertain too, even at long wavelengths. In a magnet one shift for all transitions is crude, and those within an ion's own shell, which colour many such crystals, are missing. Local fields would lower the index and the absorption most for light polarised perpendicular to its layers. In our tests on four layered semiconductors, that index less the one within the layers was 0.2 to 0.6 too high, so a large birefringence may be half the real one, and a small one many times too small or of the wrong sign. If p, d or f levels of Te form a band edge, spin–orbit coupling mixes them, which can brighten a weak or forbidden transition, though not one that parity forbids. r²SCAN+rVV10 misplaces the f levels of Yb, so the transitions from or to them are unreliable.", "The remaining notes are on the crystal's structure and ground state.", "The ground state's band edges weren't searched for again with spin–orbit coupling, so its gap with that may be too wide."]}, "run_times": {"this_property": ["HSE06 single point with band energies (50 atoms, 8 k-points, bands at 6 k-points, spin-polarised): 43 min on 32 vCPUs (AMD EPYC).", "r²SCAN+rVV10 single point with independent-particle optics, 2 runs (50 atoms, 48 k-points, spin-polarised): 6.5 min (1 k-point for the optics, 78 empty bands) and 2.4 h (180 empty bands, k·p interpolation between the k-points) on 16 vCPUs (AMD EPYC).", "Together these used 63 vCPU-hours."]}}